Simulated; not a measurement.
{"material": "AlN with Mg on 8.33% of the cation sites and Zr on 8.33% of the cation sites, as a (0001) film at 0% biaxial strain", "series": ["AlN with 4 Mg on cation sites and 4 X on cation sites, in a cell of 48 formula units, as a film at 0% strain: the element X changes", "AlN with 4 X on cation sites and 4 Zr on cation sites, in a cell of 48 formula units, as a film at 0% strain: the element X changes", "AlN with n Mg on cation sites and n Zr on cation sites, in a cell of 48 formula units, as a film at 0% strain: the number n changes", "AlN with 4 Mg on cation sites and 4 Zr on cation sites, in a cell of 48 formula units, as a film: the strain changes"], "method": "Plane-wave PAW DFT in our DFT code, with static nuclei, in a neutral periodic cell of 48 formula units, Al40Mg4Zr4N48. Structures were searched with the learned potential PET-MAD, which also proposed the steps, and relaxed on r²SCAN+rVV10's forces at the k-point (¼, ¼, ¼). Values in r²SCAN, PBEsol and LDA are each relaxed again in that functional, on its own lattice, and HSE06's are single points on the r²SCAN+rVV10 structures. Energies, gaps and charges are taken on four k-points that include Γ, after a search for lower electronic states, which also tries spin in the main method, and in the others if the gap is narrow. A gap is between the last filled and the first empty level there, a defect's included. The smooth cutoff is centred at 570 eV, or 510 eV in HSE06. The film is a bulk cell with no surfaces, whose plane is held at this strain from the same composition's stress-free wurtzite phase (positive is tensile). Its height is free. The cations are in one fixed quasi-random arrangement. Coordinations are Hoppe's effective ones, with their weighted bond lengths. The dopants' and vacancies' sites aren't searched again in the reversed state, so it can differ in energy. Uniform reversal is a climbing elastic band on which the columns of atoms along c are held in step. The atoms are otherwise free. A barrier is its top over the starting state. That top wasn't tested for a second unstable direction, so a lower way may lie beside it. The polarisation is half the charge that a reversal moves along c, by Berry phases. Those phases, and the images' and the reversed state's energies, are at (¼, ¼, ¼). The steepest slope is the field along c at which the band's own path would run downhill throughout. Nothing is relaxed in a field, so it only estimates the intrinsic coercive field. Real films switch by nuclei and moving walls, at lower fields. The free path holds no atoms, and its barrier depends on the cell's size. It was searched with PET-MAD, on which its way between the saddles rests. The other methods have only the saddle that is highest in the main one.", "known_errors": ["The checks against measurements give mean differences, for r²SCAN+rVV10 unless another method is named. Our marks were set beforehand. A value's is in brackets, and changes between compositions or stresses have to be within 50% of their size, with 80% going the right way.", "The polarisation, against the remanent one of AlScN, AlBN, AlYN, AlGdN, GaScN and ZnMgO films: 7% off on 15 values (mark 10%); the changes are 37% off; 6 of 6 go the right way. This met our marks.", "The steepest slope of a uniform reversal's energy against its polarisation, in stress-free cells, against alloy films' coercive fields: 4.0 times as large on 9 values (mark 50%). This missed our marks. In clamped AlScN it's 6 times. Films switch by nuclei and moving walls.", "That slope's relative changes, against those of coercive fields: the changes are 39% off; 12 of 14 go the right way. This met our marks.", "Barriers have no measured values. Other dopants weren't checked, nor the effects of vacancies.", "VASP's r²SCAN+rVV10 differs by 1% on 6 barriers (of 228 meV per formula unit on average).", "In undoped crystals, on 24 barriers (of 409 meV per formula unit on average), the differences from the RPA are 3% for r²SCAN+rVV10, 4% for r²SCAN, 8% for PBEsol, 4% for LDA and 2% for HSE06.", "The free path is searched twice, the second time harder, and the lower sound one is kept. ", "Our DFT code warns that the Berry phases' mesh is coarse, but 2×2×4 k-points changed 7 polarisations by 0.2% at most.", "Another quasi-random arrangement of the dopants changed 12 uniform barriers by 4% on average, and 19 meV per formula unit at most."], "starting_state": {"r²SCAN+rVV10": {"a_A": 3.174, "c_A": 5.004, "c_over_a": 1.576, "mean_u": 0.3864, "least_and_most_buckling_of_a_column_A": [0.33, 0.64], "volume_per_cation_site_A3": 21.83, "by_element": {"Al": {"coordination": 4.0, "bond_A": 1.896, "bader_charge_e": 2.5}, "Mg": {"coordination": 4.0, "bond_A": 2.055, "bader_charge_e": 1.7}, "Zr": {"coordination": 4.0, "bond_A": 2.056, "bader_charge_e": 2.29}, "N": {"coordination": 3.9, "bond_A": 1.915, "bader_charge_e": -2.41}}, "mean_stress_in_the_plane_GPa": -0.1}, "gap_eV": {"r²SCAN+rVV10": 2.93, "HSE06": 3.73}}, "uniform_reversal": {"by the layered hexagonal structure": {"motion": "Each buckled layer flattens, and buckles the other way.", "barrier_meV_per_formula_unit": {"r²SCAN+rVV10": 323.7, "r²SCAN": 328.9, "PBEsol": 288.0, "LDA": 291.4, "HSE06": 318.2}, "polarisation_uC_per_cm2": {"r²SCAN+rVV10": 123.7, "r²SCAN": 123.7, "PBEsol": 122.5, "LDA": 124.0}, "steepest_slope_as_a_field_there_and_back_MV_per_cm": {"r²SCAN+rVV10": [29.3, 28.6], "r²SCAN": [29.5, 28.8], "PBEsol": [26.4, 25.7], "LDA": [27.4, 26.8]}, "reversed_state's_energy_meV_per_formula_unit": {"r²SCAN+rVV10": 3.3, "r²SCAN": 3.5, "PBEsol": 3.6, "LDA": 3.2}, "r²SCAN+rVV10": {"anions'_mean_travel_against_the_cations_A": 1.131, "effective_charge_of_an_anion_over_that_travel_e": -2.98, "images": {"charge_switched_uC_per_cm2": [0.0, 7.9, 19.3, 36.9, 62.0, 91.9, 123.7, 154.1, 183.9, 209.4, 227.3, 239.2, 247.5], "energy_meV_per_formula_unit": [0.0, 16.2, 59.6, 128.9, 217.5, 294.1, 323.7, 296.3, 221.6, 132.1, 62.8, 19.2, 3.3], "largest_force_left_eV_per_A": 0.04}}, "top": {"r²SCAN+rVV10": {"a_A": 3.174, "c_A": 4.491, "c_over_a": 1.415, "mean_u": 0.4995, "least_and_most_buckling_of_a_column_A": [0.0, 0.03], "volume_per_cation_site_A3": 19.59, "by_element": {"Al": {"coordination": 3.5, "bond_A": 1.836, "bader_charge_e": 2.52}, "Mg": {"coordination": 4.1, "bond_A": 1.99, "bader_charge_e": 1.7}, "Zr": {"coordination": 4.2, "bond_A": 2.023, "bader_charge_e": 2.29}, "N": {"coordination": 3.5, "bond_A": 1.856, "bader_charge_e": -2.43}}, "mean_stress_in_the_plane_GPa": -28.5}, "gap_eV": {"r²SCAN+rVV10": 1.99, "HSE06": 2.73}}}}, "lowest_free_path_found": {"search": "PET-MAD relaxed 10 paths, towards 1 reversed state. The one that was kept, by its r²SCAN+rVV10 top, began as the route by the layered hexagonal structure, taken by single columns. It has 19 high summits in PET-MAD, of which r²SCAN+rVV10 refined 1.", "barrier_meV_per_formula_unit": {"r²SCAN+rVV10": 82.3, "r²SCAN": 79.1, "PBEsol": 80.7, "LDA": 83.5, "HSE06": 80.0}, "r²SCAN+rVV10": {"barrier_eV_per_cell": 3.95, "barrier_over_the_lowest_uniform_one": 0.25, "columns_at_the_top": {"under a fifth of the way": 10, "on their way": 1, "over four fifths of the way": 13}}, "top": {"r²SCAN+rVV10": {"a_A": 3.174, "c_A": 5.061, "c_over_a": 1.594, "mean_u": 0.5136, "least_and_most_buckling_of_a_column_A": [-0.65, 0.65], "volume_per_cation_site_A3": 22.08, "by_element": {"Al": {"coordination": 3.9, "bond_A": 1.886, "bader_charge_e": 2.5}, "Mg": {"coordination": 3.9, "bond_A": 2.05, "bader_charge_e": 1.7}, "Zr": {"coordination": 4.0, "bond_A": 2.053, "bader_charge_e": 2.3}, "N": {"coordination": 3.8, "bond_A": 1.905, "bader_charge_e": -2.42}}, "mean_stress_in_the_plane_GPa": -1.8}, "gap_eV": {"r²SCAN+rVV10": 2.59, "HSE06": 3.33}}}, "changes": {"from": "AlN with Mg on 8.33% of the cation sites and Zr on 8.33% of the cation sites, stress-free", "the barrier to uniform reversal by the layered hexagonal structure, in meV per formula unit": {"r²SCAN+rVV10": 170.2, "r²SCAN": 166.7, "PBEsol": 164.9, "LDA": 171.0, "HSE06": 168.4, "methods_agree_on_the_sign": "yes"}, "the barrier on the lowest free path found, in meV per formula unit": {"r²SCAN+rVV10": 1.2, "r²SCAN": 0.9, "PBEsol": 1.5, "LDA": 1.7, "HSE06": 1.3, "methods_agree_on_the_sign": "too close to tell"}, "the polarisation that reverses by the layered hexagonal structure, in μC/cm²": {"r²SCAN+rVV10": 0.2, "r²SCAN": 0.2, "PBEsol": 0.2, "LDA": 0.2, "methods_agree_on_the_sign": "too close to tell"}}, "r²SCAN+rVV10_structure_at_the_top_by_the_layered_hexagonal_structure": {"cell_A": [[9.523, 0.0, 0.0], [0.0, 10.996, 0.0], [0.0, 0.0, 8.982]], "fractional_positions": {"Al": "0.0037 0.9995 0.9707; 0.1664 0.2443 0.9698; 0.0005 0.1626 0.2196; 0.1660 0.4103 0.2060; 0.9940 0.9993 0.4727; 0.1595 0.2458 0.4728; 0.9994 0.1644 0.7236; 0.1621 0.4092 0.7356; 0.0028 0.5027 0.9583; 0.1653 0.7574 0.9474; 0.0042 0.6727 0.2192; 0.1659 0.9252 0.2343; 0.9980 0.5024 0.4868; 0.1620 0.7550 0.4941; 0.0000 0.6674 0.7243; 0.1649 0.9241 0.7096; 0.3301 0.0019 0.9697; 0.4978 0.2458 0.9583; 0.3320 0.1694 0.2304; 0.4983 0.4025 0.2093; 0.5073 0.2433 0.4841; 0.3310 0.1655 0.7125; 0.3338 0.4960 0.9585; 0.4975 0.7543 0.9442; 0.4974 0.9307 0.2225; 0.5020 0.7569 0.4994; 0.5004 0.9252 0.7212; 0.8345 0.2489 0.9576; 0.6646 0.1612 0.2082; 0.6713 0.9987 0.4735; 0.8313 0.2456 0.4868; 0.6679 0.1614 0.7342; 0.8370 0.4154 0.7236; 0.6660 0.4998 0.9485; 0.8379 0.7503 0.9577; 0.8363 0.9215 0.2088; 0.6704 0.4998 0.4976; 0.8367 0.7538 0.4874; 0.6707 0.6706 0.7231; 0.8346 0.9192 0.7344", "Mg": "0.3343 0.0035 0.4727; 0.5045 0.4093 0.7325; 0.3313 0.6679 0.7245; 0.6655 0.9976 0.9706", "Zr": "0.3261 0.6684 0.2150; 0.3335 0.4896 0.4866; 0.8374 0.4135 0.2229; 0.6661 0.6732 0.2226", "N": "0.0000 0.0020 0.2206; 0.1615 0.2479 0.2182; 0.9958 0.1645 0.4743; 0.1478 0.4084 0.4702; 0.9979 0.0019 0.7226; 0.1631 0.2467 0.7241; 0.9983 0.1663 0.9688; 0.1648 0.4135 0.9703; 0.0166 0.5104 0.2189; 0.1554 0.7633 0.2208; 0.9995 0.6656 0.4784; 0.1560 0.9164 0.4733; 0.0011 0.4998 0.7260; 0.1571 0.7582 0.7207; 0.0031 0.6667 0.9648; 0.1666 0.9189 0.9707; 0.3297 0.0059 0.2192; 0.5013 0.2419 0.2195; 0.3317 0.1826 0.4717; 0.5190 0.4079 0.4673; 0.3308 0.0016 0.7236; 0.5011 0.2360 0.7227; 0.3316 0.1679 0.9712; 0.5014 0.4153 0.9724; 0.3337 0.4830 0.2176; 0.4950 0.7686 0.2215; 0.3330 0.6756 0.4708; 0.5095 0.9161 0.4748; 0.3239 0.4914 0.7215; 0.5092 0.7556 0.7217; 0.3312 0.6646 0.9695; 0.4884 0.9138 0.9685; 0.6694 0.9984 0.2239; 0.8332 0.2366 0.2212; 0.6710 0.1635 0.4729; 0.8350 0.4158 0.4769; 0.6711 0.9988 0.7194; 0.8338 0.2508 0.7233; 0.6685 0.1754 0.9691; 0.8359 0.4182 0.9693; 0.6530 0.4935 0.2207; 0.8468 0.7572 0.2218; 0.6681 0.6663 0.4769; 0.8340 0.9147 0.4721; 0.6781 0.5056 0.7251; 0.8354 0.7513 0.7232; 0.6666 0.6678 0.9682; 0.8442 0.9116 0.9708"}}, "run_times": ["one route's r²SCAN+rVV10 relaxations and elastic bands in our DFT code, with starts and steps from PET-MAD (96 atoms): 547 s on 8 vCPUs (AMD EPYC 9755).", "a search for paths with PET-MAD, and its r²SCAN+rVV10 saddles in our DFT code, 2 runs (96 atoms): 2,787 to 5,242 s each on 16 vCPUs (AMD EPYC 9755, Intel Xeon 6975P-C).", "r²SCAN+rVV10 single points in our DFT code, with a search for lower electronic states and Bader charges (96 atoms): 355 s on 8 vCPUs (AMD EPYC 9755).", "the phases, bands and saddle relaxed again in r²SCAN, in our DFT code, with steps from PET-MAD (96 atoms): 421 s on 8 vCPUs (AMD EPYC 9755).", "r²SCAN single points in our DFT code, with a search for lower electronic states (96 atoms): 229 s on 8 vCPUs (AMD EPYC 9755).", "the phases, bands and saddle relaxed again in PBEsol, in our DFT code, with steps from PET-MAD (96 atoms): 329 s on 8 vCPUs (AMD EPYC 9755).", "PBEsol single points in our DFT code, with a search for lower electronic states (96 atoms): 48 s on 8 vCPUs (AMD EPYC 9755).", "the phases, bands and saddle relaxed again in LDA, in our DFT code, with steps from PET-MAD (96 atoms): 287 s on 8 vCPUs (AMD EPYC 9755).", "LDA single points in our DFT code, with a search for lower electronic states (96 atoms): 43 s on 8 vCPUs (AMD EPYC 9755).", "HSE06 single points in our DFT code, with a search for lower electronic states (96 atoms): 25 s on one H100.", "r²SCAN+rVV10 single points in our DFT code, with a search for lower electronic states and Berry phases (96 atoms): 506 s on 8 vCPUs (AMD EPYC 9755).", "r²SCAN single points in our DFT code, with a search for lower electronic states and Berry phases (96 atoms): 408 s on 8 vCPUs (AMD EPYC 9755).", "PBEsol single points in our DFT code, with a search for lower electronic states and Berry phases (96 atoms): 98 s on 8 vCPUs (Intel Xeon 6975P-C).", "LDA single points in our DFT code, with a search for lower electronic states and Berry phases (96 atoms): 92 s on 8 vCPUs (AMD EPYC 9755)."]}